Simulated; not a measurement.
{"formula": "BaPuTi2O6", "space_group": "P4/mmm", "property": "electric field gradients and quadrupole couplings", "method": {"name": "r²SCAN+U (U = 1 eV on Pu and 1.4 eV on Ti)", "program": "dft", "known_error": "In our tests on 74 crystals, none a known magnet or with a U, 83 quadrupole couplings lay typically 10% from the measured ones, but small ones can be far off, and in four salts with nearly degenerate d orbitals Fe's Mössbauer splittings were mostly 1.6 to 3 times too large."}, "notes": ["The gradients are for atoms at rest. Vzz is the tensor's principal value of largest size. A coupling is the size of eQVzz/h, for the isotope's tabulated quadrupole moment Q (Stone, IAEA, INDC(NDS)-0833, 2021). A site's number counts its element's sites in the structure's order.", "Spin–orbit coupling is left out, which can move the gradients at and beside Pu. In our tests it moved some heavy elements' by next to nothing, and Bi's in Bi₂Se₃ by over half.", "The gradients are those of the magnetic state, whose order, uneven filling of the orbitals or slight distortion can give a site a gradient or an asymmetry that the structure's symmetry forbids. Where it makes a site's atoms differ, the largest is given. An NQR line leaves out the hyperfine field of that order, which would split it.", "The remaining notes are on the crystal's structure and ground state.", "r²SCAN+U can choose the wrong magnetic order, or give one to a crystal that really has none."], "caution": "Some of these results are doubtful; see the notes after them.", "structure": {"cell": {"a": 3.968, "c": 7.871}, "sites": [["Ba", "1a", 0, 0, 0], ["Pu", "1b", 0, 0, 0.5], ["Ti", "2h", 0.5, 0.5, 0.2548], ["O", "1c", 0.5, 0.5, 0], ["O", "1d", 0.5, 0.5, 0.5], ["O", "4i", 0, 0.5, 0.2699]], "relaxed_in": "r²SCAN+U (U = 1 eV on Pu and 1.4 eV on Ti)", "starting_structure": "a calculated one from the Open Quantum Materials Database"}, "values": {"sites": {"Ba": {"Vzz_1e21_V_per_m2": 3.0, "asymmetry": 0.63, "isotope": "137Ba", "quadrupole_coupling_size_MHz": 17.1, "highest_NQR_line_MHz": 9.12}, "Pu": {"Vzz_1e21_V_per_m2": null}, "Ti": {"Vzz_1e21_V_per_m2": 1.07, "asymmetry": 0.25, "Vzz_axis": "at right angles to c (towards a neighbouring O)", "isotope": "49Ti", "quadrupole_coupling_size_MHz": 6.41, "highest_NQR_line_MHz": 1.37}, "O1": {"Vzz_1e21_V_per_m2": 1.08, "asymmetry": 0.58, "isotope": "17O", "quadrupole_coupling_size_MHz": 0.668, "highest_NQR_line_MHz": 0.189}, "O2": {"Vzz_1e21_V_per_m2": -0.12, "asymmetry": 0.43, "isotope": "17O", "quadrupole_coupling_size_MHz": 0.071, "highest_NQR_line_MHz": 0.021}, "O3": {"Vzz_1e21_V_per_m2": -0.61, "asymmetry": 0.31, "isotope": "17O", "quadrupole_coupling_size_MHz": 0.376, "highest_NQR_line_MHz": 0.111}}}, "ground_state": {"method": "r²SCAN+U", "program": "dft", "energy_above_hull_meV_per_atom": 18, "magnetic_order": "ferromagnetic"}, "notes_on_the_results": {"notes": ["In 10²¹ V/m², Vzz comes out as +12.3 (asymmetry 0.76) at Pu. That isn't given as a value, since the f shell may be partly filled, and this calculation can't be relied on for which of its orbitals are filled.", "At Ti, a coarser mesh of k-points changes the gradient by 7%.", "At Ba, O1, O2 and O3, a coarser mesh of k-points may change the gradient by up to a quarter, or by 0.04 × 10²¹ V/m² where it is small.", "The remaining notes are on the crystal's structure and ground state.", "The ground state's moments on plutonium are the spins alone, without the orbital moments that spin–orbit coupling brings. The real moments on plutonium, and their order, may be quite different, or they may vanish.", "An order of the f orbitals strains the crystal by up to 0.5% and shifts atoms by up to 0.02 Å, which is averaged out in the structure that is given.", "The electrons with a U may settle in several states, and this is the lowest that a search found in this cell.", "The crystal comes out as a metal with its U, which suits insulators: a U favours moments, and an order of charges or orbitals that would open a gap can be missed.", "Spin–orbit coupling takes the ground state's density of states at the Fermi level from 0.34 to 0.25 per eV per atom."]}, "run_times": {"this_property": ["r²SCAN+U single point with electric field gradients, 2 runs (10 atoms, spin-polarised): 59 s (1,408 k-points) and 1.8 min (3,150 k-points) on 16 vCPUs (Intel Xeon)."]}}